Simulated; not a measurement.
{"formula": "Zr2Ru12P7", "space_group": "P-6", "property": "electric field gradients and quadrupole couplings", "method": {"name": "r²SCAN", "program": "dft", "known_error": "In our tests on 74 crystals, 83 quadrupole couplings of various elements lay typically 10% from the measured ones, and within 25% four times in five, though small ones can be far off."}, "notes": ["The gradients are for atoms at rest. Vzz is the tensor's principal value of largest size. A coupling is the size of eQVzz/h, for the isotope's tabulated quadrupole moment Q (Stone, IAEA, INDC(NDS)-0833, 2021). A site's number counts its element's sites in the structure's order."], "caution": "Some of these results are doubtful; see the notes after them.", "values": {"sites": {"Zr1": {"Vzz_1e21_V_per_m2": 2.54, "asymmetry": 0.0, "isotope": "91Zr", "quadrupole_coupling_size_MHz": 10.8, "highest_NQR_line_MHz": 3.24}, "Zr2": {"Vzz_1e21_V_per_m2": -1.12, "asymmetry": 0.0, "isotope": "91Zr", "quadrupole_coupling_size_MHz": 4.75, "highest_NQR_line_MHz": 1.43}, "Ru1": {"Vzz_1e21_V_per_m2": -5.14, "asymmetry": 0.37, "Vzz_axis": "at right angles to c (towards a neighbouring P)", "isotope": "101Ru", "quadrupole_coupling_size_MHz": 57.2, "highest_NQR_line_MHz": 16.7}, "Ru2": {"Vzz_1e21_V_per_m2": -3.56, "asymmetry": 0.43, "Vzz_axis": "at right angles to c", "isotope": "101Ru", "quadrupole_coupling_size_MHz": 39.6, "highest_NQR_line_MHz": 11.5}, "Ru3": {"Vzz_1e21_V_per_m2": 3.2, "asymmetry": 0.74, "Vzz_axis": "at right angles to c", "isotope": "101Ru", "quadrupole_coupling_size_MHz": 35.6, "highest_NQR_line_MHz": 9.83}, "Ru4": {"Vzz_1e21_V_per_m2": 11.0, "asymmetry": 0.82, "Vzz_axis": "at right angles to c", "isotope": "101Ru", "quadrupole_coupling_size_MHz": 123, "highest_NQR_line_MHz": 33.4}, "P1": {"Vzz_1e21_V_per_m2": 5.78, "asymmetry": 0.0}, "P2": {"Vzz_1e21_V_per_m2": 4.65, "asymmetry": 0.38}, "P3": {"Vzz_1e21_V_per_m2": -2.87, "asymmetry": 0.55}}}, "structure": {"cell": {"a": 9.298, "c": 3.877}, "sites": [["Zr", "1a", 0, 0, 0], ["Zr", "1d", "1/3", "2/3", 0.5], ["Ru", "3j", 0.0987, 0.4045, 0], ["Ru", "3j", 0.3924, 0.2219, 0], ["Ru", "3k", 0.0575, 0.7801, 0.5], ["Ru", "3k", 0.5411, 0.1192, 0.5], ["P", "1e", "2/3", "1/3", 0], ["P", "3j", 0.0899, 0.64, 0], ["P", "3k", 0.2625, 0.0497, 0.5]], "relaxed_in": "r²SCAN", "starting_structure": "a calculated one from the Alexandria database"}, "ground_state": {"method": "r²SCAN", "program": "dft", "energy_above_hull_meV_per_atom": 0, "magnetic_order": "none"}, "notes_on_the_results": {"notes": ["By Löwdin's projections, Ru1's d orbitals hold 7.46 electrons, and dxy + dx²−y² − (dxz + dyz)/2 − dz² is +0.01, with z along the axis of Vzz; Ru2's d orbitals hold 7.43 electrons, and dxy + dx²−y² − (dxz + dyz)/2 − dz² is −0.04, with z along the axis of Vzz; Ru4's d orbitals hold 7.39 electrons, and dxy + dx²−y² − (dxz + dyz)/2 − dz² is +0.13, with z along the axis of Vzz. These counts move charge from anions to cations, so they compare only between sites with like neighbours, and to about 0.03 electron. A positive imbalance makes Vzz more positive, but uneven p orbitals, which aren't counted, often outweigh it.", "At Zr1, Zr2, P1, P2 and P3, a coarser mesh of k-points may change the gradient by up to a quarter, or by 0.04 × 10²¹ V/m² where it is small.", "Where the asymmetry is near 1, Vzz's sign and axis say little."]}, "run_times": {"this_property": ["r²SCAN single point with electric field gradients, 2 runs (21 atoms): 20 s (351 k-points) and 38 s (784 k-points) on 16 vCPUs (AMD EPYC).", "r²SCAN single point (21 atoms, 351 k-points): 25 s on 16 vCPUs (AMD EPYC).", "Together these used 22 vCPU-minutes."]}}